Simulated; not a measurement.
{"formula": "KNa2TlCl4", "space_group": "P2/m", "property": "relaxed structure and formation energy", "method": {"name": "r²SCAN+rVV10", "program": "our DFT code"}, "notes": ["A learned potential took the relaxation's first steps, and DFT finished it. No distortion of lower symmetry was looked for, except any that an order of spins or orbitals brings, so the crystal may be unstable against one.", "The values with spin–orbit coupling rest on a further run, with no atom moved. All the others leave it out. In our tests on six compounds, our DFT code and VASP differed by 0.01 eV per atom on average in the coupling's effect on the formation energy.", "The hull is built from a list of measured and predicted phases of these elements, in the same method. Most of those were relaxed by a learned potential and then loosely by DFT, which in a few left the potential's cell as it was.", "Without spin–orbit coupling, which lowers free atoms of Tl, Pb, Bi and Po, the cohesive energy is too high.", "A label such as Na1 counts that element's sites, in the structure's order.", "The formation energy is relative to bcc K, bcc Na, hcp Tl and Cl₂ molecules.", "Our list of phases has no other structure of this formula, so none was compared.", "Without spin–orbit coupling, the gap in r²SCAN+rVV10 of a halide of Tl or Pb is typically about 10% too narrow.", "With spin–orbit coupling a gap in r²SCAN+rVV10 is usually too narrow, so it needn't be nearer the real one than the gap without."], "structure": {"cell": {"a": 7.165, "b": 4.131, "c": 7.454, "beta": 108.63}, "sites": [["K", "1a", 0, 0, 0], ["Na", "1f", 0, 0.5, 0.5], ["Na", "1g", 0.5, 0, 0.5], ["Tl", "1e", 0.5, 0.5, 0], ["Cl", "2m", 0.2335, 0, 0.7133], ["Cl", "2n", 0.2566, 0.5, 0.2819]], "relaxed_in": "r²SCAN+rVV10", "before_relaxation": {"source": "a calculated one from the Alexandria database", "space_group": "P2/m", "cell": {"a": 7.372, "b": 4.254, "c": 7.543, "beta": 109}, "sites": [["K", "1a", 0, 0, 0], ["Na", "1f", 0, 0.5, 0.5], ["Na", "1g", 0.5, 0, 0.5], ["Tl", "1e", 0.5, 0.5, 0], ["Cl", "2m", 0.2346, 0, 0.7156], ["Cl", "2n", 0.2566, 0.5, 0.28]]}}, "values": {"formation_energy_eV_per_atom": -1.921, "energy_above_hull_meV_per_atom": 28, "cohesive_energy_eV_per_atom": 3.27, "band_gap_eV": 3.9, "gap_is_direct": false, "least_direct_gap_eV": 4.23, "density_g_per_cm3": 3.43, "volume_Å3_per_atom": 26.13, "magnetic_order": "none", "formation_energy_with_spin_orbit_eV_per_atom": -1.899, "band_gap_with_spin_orbit_eV": 3.65, "least_direct_gap_with_spin_orbit_eV": 3.98, "dimensions_of_bonding": 3, "is_polar": false, "nearest_neighbours_Å": {"Na–Cl": 2.81, "K–Cl": 3.1, "Tl–Cl": 3.13}, "neighbours": {"K": "6 Cl (4 at 3.10 and 2 at 3.11 Å) [KCl₆ octahedron, angles 82 to 98°]", "Na1": "6 Cl (4 at 2.81 and 2 at 2.82 Å) [NaCl₆ octahedron, angles 85 to 95°]", "Na2": "6 Cl at 2.85 Å [NaCl₆ octahedron, angles 85 to 95°]", "Tl": "6 Cl (2 at 3.13 and 4 at 3.14 Å) [TlCl₆ octahedron, angles 82 to 98°]", "Cl1": "3 Na (2 at 2.81 and 1 at 2.85 Å), 1 K at 3.11 Å and 2 Tl at 3.14 Å", "Cl2": "3 Na (1 at 2.82 and 2 at 2.85 Å), 2 K at 3.10 Å and 1 Tl at 3.13 Å"}, "lowest_mixture_of_other_formulas": [{"formula": "NaCl", "space_group": "Fm-3m", "share_of_atoms": 0.5, "formation_energy_eV_per_atom": -2.147, "structure_is_from": "the Materials Project"}, {"formula": "KCl", "space_group": "Fm-3m", "share_of_atoms": 0.25, "formation_energy_eV_per_atom": -2.288, "structure_is_from": "the Materials Project"}, {"formula": "TlCl", "space_group": "Pm-3m", "share_of_atoms": 0.25, "formation_energy_eV_per_atom": -1.214, "structure_is_from": "the Materials Project"}], "energy_above_that_mixture_meV_per_atom": 28}, "notes_on_the_results": {"notes": ["Through its 6 Cl, Na1 shares edges with 6 Na and 2 Tl, and corners with 6 Tl. Through its 6 Cl, Na2 shares edges with 6 Na and 4 Tl. Through its 6 Cl, Tl shares edges with 6 Na and 2 Tl, and corners with 6 Na. That count leaves out K.", "No moments survive from a start with parallel spins.", "The band gap is indirect, from the zone-boundary point k = (0, 0, 0.5) to the zone-boundary point k = (0.5, 0.5, −0.5). The least direct gap lies at the zone-boundary point k = (0, 0.5, 0). Here k is in the reciprocal axes of the conventional cell."], "on_the_method": {"known_error": "On compounds with a large volume per atom in our tests, it missed measured formation enthalpies by 0.06 eV per atom and volumes by 1.7% on average. Its competing phases and elements may have used any of our builds. Put on one zero, their energies agreed within 0.13 meV per atom in nine of ten, but about one magnetic run in fifty ended in another state."}}, "run_times": {"relaxation_and_ground_state": ["The learned potential PET-MAD, first guess at the structure, which DFT may not use (8 atoms): 12 s on 4 vCPUs (AMD EPYC).", "Our DFT code, r²SCAN+rVV10 single point, 2 runs (8 atoms): 7 s (32 k-points) and 14 s (48 k-points, spin-polarised) on 4 vCPUs (Intel Xeon).", "Our DFT code, r²SCAN+rVV10 relaxation (8 atoms, 48 k-points, 6 steps): 16 s on 4 vCPUs (Intel Xeon).", "Our DFT code, r²SCAN+rVV10 relaxation (8 atoms, 200 k-points, 2 steps): 9 s on 16 vCPUs (Intel Xeon).", "Our DFT code, r²SCAN+rVV10 single point with band energies (8 atoms, 50 k-points, bands at 115 k-points): 13 s on 16 vCPUs (Intel Xeon).", "Our DFT code, r²SCAN+rVV10 single point with band energies, 2 runs (8 atoms, 50 k-points): 12 s (bands at 11 k-points) and 14 s (bands at 37 k-points) on 4 vCPUs (Intel Xeon).", "Our DFT code, r²SCAN+rVV10+SOC single point with band energies, 2 runs (8 atoms, 32 k-points): 8 s (bands at 14 k-points) and 10 s (with a search for the band edges over many further k-points) on 16 vCPUs (Intel Xeon).", "Together these used 16 vCPU-minutes."]}}